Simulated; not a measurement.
{"formula": "Cu2MgSnSe4", "space_group": "I-4", "property": "second-order optical susceptibility", "method": {"name": "r²SCAN perturbation theory to third order, for the electrons at low frequency with the ions held", "program": "The DFT code, with our own scripts for the figures over directions", "known_error": "The error of these figures isn't known, since our tests against measurement counted no such run."}, "notes": ["The response has local fields but no excitons, and keeps r²SCAN's own gap, which is about 0.3 eV on its k-mesh, though a mesh can miss the band edges.", "Copper's filled 3d levels lie too high in r²SCAN, which often makes the gap far too narrow, so the electrons' response may be several times too large.", "The values leave out spin–orbit coupling.", "The remaining notes are on the crystal's structure and ground state.", "r²SCAN puts Cu's and Ag's filled d levels too high, so such a compound's gap is typically 0.6 to 1.1 eV too narrow, and can close."], "caution": "Some of these results are doubtful; see the notes after them.", "values": {"powder_d_pm_per_V": null, "largest_d_with_pump_and_harmonic_polarised_alike_pm_per_V": null}, "structure": {"cell": {"a": 5.754, "c": 11.597}, "sites": [["Cu", "2a", 0, 0, 0], ["Cu", "2c", 0, 0.5, 0.25], ["Mg", "2b", 0, 0, 0.5], ["Sn", "2d", 0, 0.5, 0.75], ["Se", "8g", 0.2267, 0.25, 0.1239]], "relaxed_in": "r²SCAN", "starting_structure": "a calculated one from the Open Quantum Materials Database"}, "ground_state": {"method": "r²SCAN", "program": "dft", "energy_above_hull_meV_per_atom": 21, "magnetic_order": "none"}, "notes_on_the_results": {"notes": ["This run failed a check, so its figures are only in these notes, as calculated, and aren't given as values. In r²SCAN the gap is only 0.27 eV, under our limit of 0.3 eV, below which a response of third order may be far off. In r²SCAN the least direct gap is only 0.27 eV, under our limit of 0.7 eV, below which a response of third order depends strongly on the gap, and may not be converged.", "d = χ⁽²⁾/2 in pm/V, with x, y and z along a, b and c: d₁₄ = +150, d₃₁ = −72.0, and symmetry gives the rest.", "Kurtz and Perry's root mean square over orientations, as for a powder, is 141 pm/V. With the pump and its harmonic polarised alike, d reaches 192 pm/V, at θ = 55° from z and φ = −32° from x.", "The electrons' refractive index at low frequency is 3.369 for light polarised across c and 3.333 along it. Miller's ratio, the powder's d over the cube of the mean susceptibility of 10.3, is 0.130 pm/V. The run bounds its own numerical error at 0.07 pm/V in an entry of d."]}, "run_times": {"this_property": ["r²SCAN DFPT Raman tensors and χ⁽²⁾ with their ground state (8 atoms, 4×4×4 k-mesh, 8×8×8 k-mesh for the density and further k-points of its own for the field's response): 40 min on 16 vCPUs (AMD EPYC)."]}}